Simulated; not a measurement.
{"material": "amorphous C₆₁H₂₆Si₁₃ at 2.072 g/cm³", "nominal_atomic_percent": {"C": 61.0, "H": 26.0, "Si": 13.0}, "how_its_cells_were_made": "Learned potentials (NEPs) cooled 6 melts of about 123 atoms (starting temperature 3600 to 4000 K) at 8.6 to 140 K/ps, at the stated density. Of several coolings of each, the amorphous one of lowest energy was annealed by the learned potential PET-MAD. The amorphous ones were 6 from NEP89. VASP, in r²SCAN+rVV10 without spin, then relaxed each glass's atoms at 0 K. Springs hindered gas molecules from forming while it was hot. The density is an input. So fast a quench leaves far more dangling bonds than a real film has, and the composition may really crystallise or unmix.", "cell": "Number 4 of 6. One cell's values scatter about the glass's.", "atoms_in_the_cell": {"C": 75, "H": 32, "Si": 16}, "structure": {"method": "A learned potential's quench, last relaxed in r²SCAN+rVV10 by our DFT code.", "cubic_cell_side_angstrom": 10.347, "positions_angstrom": {"C": [[6.11, 1.44, 7.77], [4.93, 2.71, 4.4], [8.26, 8.73, 9.18], [0.45, 4.04, 5.61], [7.32, 0.47, 5.86], [6.06, 4.65, 6.08], [4.9, 1.14, 7.2], [8.61, 7.46, 8.87], [6.36, 0.68, 3.19], [6.28, 2.81, 4.38], [9.7, 0.83, 7.15], [4.33, 9.57, 3.57], [9.74, 1.67, 9.92], [6.47, 5.42, 7.15], [4.67, 4.72, 5.74], [4.18, 1.69, 3.67], [8.59, 1.77, 9.16], [7.53, 2.59, 0.82], [2.75, 5.46, 9.38], [7.37, 2.06, 9.81], [2.67, 10.23, 0.97], [4.1, 7.84, 1.06], [9.8, 1.74, 0.99], [8.33, 2.27, 3.09], [3.88, 5.86, 5.92], [4.39, 6.34, 0.78], [9.7, 5.29, 9.98], [4.25, 8.73, 10.23], [3.77, 0.74, 7.95], [6.91, 3.78, 1.11], [4.66, 6.97, 6.52], [6.16, 1.8, 9.17], [3.13, 5.47, 0.48], [5.38, 7.01, 8.87], [9.65, 0.19, 5.93], [8.32, 9.08, 0.27], [8.9, 6.59, 10.09], [7.01, 1.95, 3.5], [1.2, 7.7, 0.44], [2.44, 0.11, 5.87], [8.82, 4.6, 7.15], [2.54, 5.9, 5.45], [1.59, 7.65, 9.41], [5.02, 1.45, 9.94], [4.66, 8.26, 6.15], [5.56, 6.15, 10.08], [0.9, 7.96, 5.94], [0.09, 4.93, 0.94], [8.61, 2.11, 1.68], [7.45, 4.91, 1.9], [6.79, 8.78, 2.23], [7.35, 1.14, 7.09], [8.56, 1.31, 7.78], [4.86, 8.31, 9.08], [8.43, 6.99, 7.46], [2.04, 7.33, 5.1], [7.29, 8.3, 1.08], [7.26, 9.9, 3.04], [10.2, 4.96, 6.69], [3.0, 4.19, 8.65], [3.58, 10.01, 10.3], [2.74, 3.46, 5.05], [1.89, 4.55, 5.28], [8.39, 9.73, 3.85], [4.12, 3.65, 5.06], [0.64, 1.21, 1.62], [4.97, 0.47, 3.43], [4.0, 0.73, 9.39], [2.65, 0.21, 7.33], [2.2, 6.56, 8.77], [8.45, 0.03, 5.19], [1.77, 0.96, 0.86], [5.55, 6.47, 7.58], [7.91, 5.57, 7.36], [6.9, 3.93, 5.09]], "H": [[1.27, 8.46, 8.78], [1.91, 10.12, 8.0], [5.15, 1.43, 0.67], [0.32, 0.93, 7.63], [3.35, 4.44, 0.79], [2.45, 3.38, 9.15], [4.85, 0.97, 6.13], [2.7, 4.22, 7.61], [8.53, 3.56, 7.17], [7.91, 3.72, 5.41], [9.06, 4.45, 9.71], [0.66, 3.1, 6.13], [1.9, 1.54, 10.29], [4.05, 3.88, 8.71], [6.06, 3.98, 0.47], [5.45, 8.89, 6.54], [7.87, 9.41, 8.43], [4.74, 5.89, 1.72], [0.27, 1.29, 9.43], [8.3, 10.13, 0.54], [4.75, 7.02, 3.44], [4.85, 9.0, 8.26], [0.08, 5.38, 9.18], [0.58, 4.93, 7.51], [5.53, 5.12, 9.72], [3.84, 2.08, 2.69], [1.26, 8.24, 6.94], [7.7, 7.67, 7.0], [0.49, 3.91, 0.87], [2.19, 6.56, 7.69], [5.44, 5.49, 3.65], [6.36, 0.24, 5.43]], "Si": [[9.82, 6.74, 6.18], [5.06, 8.22, 2.65], [3.4, 8.94, 5.05], [9.32, 4.85, 2.45], [8.79, 6.46, 4.12], [9.52, 8.34, 3.16], [6.88, 5.27, 3.66], [1.36, 7.41, 3.34], [7.23, 6.45, 0.63], [2.57, 1.6, 4.63], [9.74, 7.99, 0.84], [1.52, 6.06, 1.36], [0.78, 9.77, 5.24], [2.44, 8.56, 1.69], [9.9, 3.16, 3.92], [0.69, 1.1, 3.46]]}}, "density": {"method": "It's an input.", "g_per_cm3": 2.07}, "pressure": {"method": "The static pressure at that density, in r²SCAN+rVV10 by our DFT code.", "known_error": "It was within 1.5 GPa of VASP's in 19 films. It depends on the quench, and isn't a prediction of a deposited film's stress.", "gpa": 2.5}, "thermal_conductivity": {"method": "Calculated by the harmonic theory of Allen and Feldman, in r²SCAN+rVV10 without spin, by our plane-wave PAW DFT code. That relaxed the cell's atoms again at its volume, to 0.003 eV/Å, and found its force constants by perturbation theory, at 500 eV and the k-point (¼, ¼, ¼). They were interpolated to 4×4×4 wavevectors. The long-ranged forces of the Born charges are left out in this cell, where the filled and empty levels at that k-point, which may be a defect's, lie within 0.5 eV, and the levels there are smeared by 0.05 eV. A mode's diffusivity sums its couplings to the others by the heat flux, and we gave that sum's delta function a Gaussian's standard deviation of 2.2 meV, which is four spacings of the lower half of the modes. The modes have Bose–Einstein statistics, and the structure is frozen at every temperature. Anharmonicity, the long free paths of sound waves, any electrons' heat and a film's interfaces are left out.", "known_error": "It failed its check, and can read far too low. For 17 films of silicon nitride, silicon and carbon at room temperature, it gave a median 0.7 of the measured value, and 0.4 to 1.0 for eight in ten. It told them apart no better than one constant does. Hydrogenated silicon came out at a third of the measured value, and a bulk diamond-like carbon at under a tenth. Three carbon films read 0.8 to 1.5 at room temperature, and 0.4 to 0.9 at 100 K.", "cautions": ["Some of these results are doubtful; see the notes after them."], "at_300_k_w_per_m_k": 0.978, "along_x_y_and_z_at_300_k_w_per_m_k": [1.13, 0.764, 1.04], "by_temperature_w_per_m_k": {"100 K": 0.379, "150 K": 0.587, "200 K": 0.753, "250 K": 0.88, "300 K": 0.978, "400 K": 1.11, "500 K": 1.2, "600 K": 1.26}, "notes_on_the_results": {"cautions": ["In this cell, halving or doubling the Gaussian changes the value at 100 K by 12%."]}}, "run_times": ["r²SCAN+rVV10 relaxation, perturbation theory and Allen–Feldman sums in our DFT code (123 atoms): 627 s on 16 vCPUs (AMD EPYC)."]}